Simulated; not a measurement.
{"material": "amorphous SiO₂/largely crystalline HfO₂ with an oxide layer of 75% Nd and 25% Mo", "family": "dipole layers between amorphous silica and largely crystalline hafnia", "design": {"dopant": "Nd", "codopant": "Mo", "share": 25}, "added_cations_1e14_per_cm2": {"Mo": 1.81, "Nd": 5.44}, "method": "Learned potentials made this structure. NEP89 quenched the two films, and PET-MAD relaxed them, and then, with every mass set to 25 u, melted the middle of the stack at 5000 K, held it at 3200 K for 4.5 ps, cooled it to 1400 K in 9 ps and then to 100 K, and relaxed it. r²SCAN in our DFT code at 500 eV (PAW, Γ point, dipole correction) then relaxed it for up to 12 steps, towards 0.12 eV/Å. Atoms tagged 0 stayed where the potentials put them, and those tagged 2 moved as one body. The undoped stacks' and crystalline oxides' values were calculated beforehand in our DFT code, with the same PAW files. A threshold shift is the vacuum step of a blank, which is the same stack with a layer of HfO₂, less this stack's. The learned potential is poor for open 4f shells, so it melted La in place of Nd, and only the DFT relaxation tells the two apart. There Nd is trivalent, with its 4f electrons held in the core, so their levels are left out of the gap.", "check_against_measurements": "This method missed its check: for six elements, differences between mean shifts were 0.32 V off, where 0.25 was allowed and predicting no change gives 0.44. That supports a large change's direction, and not its size. The other quantities are unchecked. No measured shift was compared for Mo. No measured shift was compared for Nd.", "limits": "There is no silicon channel, gate metal or fixed charge, and the layer was put at the interface by hand. The potentials have no explicit long-range electrostatics. PET-MAD's energies favour large dipoles more than r²SCAN's do, so it probably exaggerates differences between layers. The slab's free faces can set its gap. The melt's height is fixed by an assumed volume for each oxide, which the added thickness mostly repeats.", "note": "This is one small glass. Its step scatters from glass to glass by 0.6 to 1.2 V, depending on the layer, so only the mean of many is a prediction. A state's shares are as our DFT code divides it among the atoms, and another division would give other shares.", "caution": "Some of these results are doubtful; see the notes after them.", "zero_of_the_shifts": "The blank only adds HfO₂ to HfO₂, which should shift nothing, yet its vacuum step lies 0.26 ± 0.05 V from that of the stack with no layer, for an unknown cause. So the zero of these shifts is unsure by about that much, and those from the blank were mostly more negative than the measured ones.", "threshold_shift_of_all_cells_V": {"mean": -0.444, "standard_error": 0.076, "cells": 126, "mean_from_the_stack_with_no_layer": -0.181}, "r2SCAN": {"vacuum_step_hafnia_less_silica_eV": -1.353, "slab_gap_eV": 2.913, "highest_filled_state_shares": {"Si": 0.0, "O": 0.93, "Hf": 0.04, "Mo": 0.0, "Nd": 0.03}, "lowest_empty_state_shares": {"Si": 0.01, "O": 0.41, "Hf": 0.03, "Mo": 0.54, "Nd": 0.01}, "threshold_shift_V": -0.669, "largest_force_left_eV_per_angstrom": 0.113, "dopants": {"Mo": {"effective_coordination_number": 3.87, "oxygen_bond_angstrom": 1.773, "share_of_its_oxygens_on_Si": 0.25, "share_of_its_oxygens_on_Hf": 0.25}, "Nd": {"effective_coordination_number": 5.4, "oxygen_bond_angstrom": 2.377, "share_of_its_oxygens_on_Si": 0.25, "share_of_its_oxygens_on_Hf": 0.64}}, "Si_O_Si_bridges": 44, "oxygens_on_one_Si": 8, "O_O_bonds": 0}, "structure_from_the_learned_potentials": {"cell_angstrom": [10.5, 10.5, 30.0], "elements": "Si O O Si O O Si O O O O O O O O O O O Si Si O Si O O O O Si Si O O Si O O Si Si O Si O Si Si O O O O Si Si O O O O O O O Si Si O O O Si Si Si O O Si O O O Si O O O Si O Hf Hf O Hf O O O Hf O O Hf O O O O O O Hf Hf Hf O O O O Hf O Hf Hf O O Hf Hf O O Hf O Hf Hf O Hf O Hf O Hf O O O O O Hf O O Hf O O O Hf O O O O O O O O O O O Hf O Hf O Mo Nd O Nd O Mo Nd O O O O Nd O Nd O O O O O O Nd O", "tags": "11011001011100100110111101100100010001010000011110010010001101101000101011122212211221222112121122221112122112222112111122112212112121122122111211111111111111111111111", "positions_angstrom": [[3.322, 9.574, 11.23], [3.203, 6.693, 9.863], [6.627, 9.704, 5.517], [9.816, 1.043, 10.98], [8.001, 6.933, 14.866], [6.718, 4.893, 7.711], [4.509, 2.993, 8.424], [5.906, 2.881, 9.232], [7.6, 8.615, 7.809], [0.238, 1.093, 12.28], [4.875, 5.665, 11.505], [7.284, 9.479, 10.351], [5.556, 5.339, 5.374], [1.045, 4.351, 6.034], [4.348, 9.888, 9.999], [8.348, 3.036, 8.374], [1.243, 9.675, 5.648], [7.236, 4.771, 10.333], [9.97, 6.489, 10.268], [0.204, 8.68, 6.424], [3.662, 8.113, 11.854], [7.433, 10.15, 11.823], [3.342, 0.011, 12.54], [0.594, 7.642, 10.184], [4.457, 6.346, 7.493], [8.245, 1.072, 11.514], [3.524, 6.569, 11.435], [7.862, 9.688, 6.594], [9.864, 2.401, 6.337], [10.068, 5.131, 9.36], [4.021, 10.445, 8.534], [7.293, 3.114, 5.926], [2.915, 6.08, 5.4], [0.306, 3.72, 9.728], [3.371, 5.82, 8.556], [4.822, 3.277, 6.844], [7.117, 3.914, 8.954], [10.01, 10.286, 9.992], [1.555, 5.878, 6.29], [6.386, 6.021, 11.001], [3.652, 4.265, 8.973], [3.831, 10.454, 5.413], [1.917, 5.953, 7.871], [3.85, 1.557, 8.623], [6.113, 4.17, 6.372], [0.996, 5.048, 12.229], [6.203, 7.181, 9.855], [7.152, 6.433, 12.36], [8.28, 9.372, 12.92], [1.891, 1.73, 6.266], [5.171, 9.845, 7.552], [1.327, 4.063, 10.946], [8.015, 0.734, 7.082], [0.844, 2.901, 6.771], [7.195, 5.926, 13.928], [9.223, 9.119, 5.916], [2.683, 10.059, 7.698], [0.941, 3.118, 8.384], [0.623, 9.15, 9.605], [7.406, 8.198, 9.385], [2.395, 0.167, 6.211], [10.172, 5.934, 11.786], [4.642, 8.661, 14.373], [8.362, 2.306, 6.903], [1.923, 9.718, 10.386], [4.749, 7.971, 5.494], [0.517, 7.113, 6.033], [4.431, 6.442, 5.879], [8.661, 7.272, 9.816], [0.293, 8.938, 8.031], [9.868, 2.556, 10.369], [5.069, 9.499, 5.953], [9.541, 0.081, 17.284], [6.52, 2.113, 20.437], [0.764, 9.253, 17.029], [3.767, 9.158, 22.807], [4.884, 7.41, 23.096], [6.25, 0.407, 24.568], [2.468, 7.361, 20.209], [3.766, 5.663, 22.807], [4.882, 0.408, 23.093], [5.974, 0.08, 12.419], [0.119, 9.106, 19.029], [7.548, 9.152, 24.196], [3.767, 2.16, 22.805], [10.341, 7.353, 20.912], [9.018, 5.656, 22.808], [6.294, 2.152, 22.61], [8.692, 0.402, 24.618], [1.234, 3.555, 16.241], [9.148, 0.337, 19.332], [2.299, 9.157, 24.2], [6.327, 5.538, 20.483], [3.443, 3.91, 24.62], [9.861, 7.608, 17.065], [7.594, 3.89, 20.631], [8.692, 3.901, 24.617], [4.882, 3.911, 23.093], [8.697, 7.404, 24.624], [7.544, 2.152, 24.194], [9.12, 3.831, 19.21], [10.408, 4.007, 20.917], [4.917, 5.752, 19.02], [2.297, 2.159, 24.196], [4.013, 7.624, 18.85], [1.001, 3.909, 24.569], [9.019, 9.152, 22.807], [1.362, 9.115, 20.565], [5.087, 3.851, 20.857], [10.136, 7.404, 23.099], [10.132, 3.904, 23.094], [1.048, 9.147, 22.616], [7.547, 5.653, 24.196], [8.036, 2.052, 19.013], [6.325, 9.371, 20.505], [3.448, 7.411, 24.626], [4.144, 3.8, 18.807], [7.906, 5.952, 19.268], [9.957, 1.613, 14.949], [5.152, 0.469, 20.999], [6.295, 9.15, 22.612], [6.255, 7.404, 24.57], [9.321, 7.373, 18.995], [9.27, 3.776, 17.162], [6.251, 3.907, 24.568], [2.296, 5.659, 24.199], [10.466, 0.276, 20.958], [1.044, 2.152, 22.612], [5.561, 5.832, 14.408], [0.075, 2.114, 16.82], [6.295, 5.654, 22.611], [7.994, 8.897, 19.324], [1.045, 5.653, 22.614], [2.572, 10.438, 19.867], [2.596, 8.597, 17.69], [3.443, 0.41, 24.618], [9.016, 2.151, 22.804], [4.731, 7.179, 16.876], [1.005, 7.403, 24.575], [1.001, 0.409, 24.569], [7.662, 0.398, 20.78], [1.162, 5.643, 20.492], [4.346, 4.442, 16.761], [10.133, 0.403, 23.094], [5.134, 9.228, 18.853], [5.042, 10.282, 14.073], [8.552, 9.139, 15.145], [6.47, 0.016, 15.097], [1.522, 0.487, 14.11], [2.588, 4.396, 20.017], [4.315, 5.902, 15.754], [9.1, 2.831, 13.317], [1.594, 0.583, 16.648], [0.46, 9.142, 15.046], [7.786, 4.442, 14.044], [0.052, 5.603, 18.817], [3.803, 0.484, 17.702], [0.495, 4.316, 13.561], [0.079, 5.348, 15.954], [5.427, 7.463, 20.882], [2.835, 2.394, 18.348], [2.667, 6.138, 15.308], [3.875, 0.78, 15.026], [10.462, 2.116, 18.917], [5.382, 2.24, 18.762], [1.731, 2.093, 20.389], [2.364, 5.918, 12.355]]}, "structure_after_r2SCAN": {"cell_angstrom": [10.5, 10.5, 30.0], "elements": "Si O O Si O O Si O O O O O O O O O O O Si Si O Si O O O O Si Si O O Si O O Si Si O Si O Si Si O O O O Si Si O O O O O O O Si Si O O O Si Si Si O O Si O O O Si O O O Si O Hf Hf O Hf O O O Hf O O Hf O O O O O O Hf Hf Hf O O O O Hf O Hf Hf O O Hf Hf O O Hf O Hf Hf O Hf O Hf O Hf O O O O O Hf O O Hf O O O Hf O O O O O O O O O O O Hf O Hf O Mo Nd O Nd O Mo Nd O O O O Nd O Nd O O O O O O Nd O", "tags": "11011001011100100110111101100100010001010000011110010010001101101000101011122212211221222112121122221112122112222112111122112212112121122122111211111111111111111111111", "positions_angstrom": [[3.383, 9.592, 11.231], [3.23, 6.697, 9.858], [6.627, 9.704, 5.517], [9.93, 1.079, 10.979], [8.224, 6.925, 14.801], [6.718, 4.893, 7.711], [4.509, 2.993, 8.424], [5.904, 2.888, 9.234], [7.6, 8.615, 7.809], [0.426, 1.152, 12.214], [4.935, 5.68, 11.501], [7.375, 9.522, 10.338], [5.556, 5.339, 5.374], [1.045, 4.351, 6.034], [4.4, 9.912, 9.995], [8.348, 3.036, 8.374], [1.243, 9.675, 5.648], [7.262, 4.785, 10.316], [10.009, 6.527, 10.247], [0.204, 8.68, 6.424], [3.75, 8.129, 11.822], [7.578, 10.13, 11.834], [3.429, 0.017, 12.543], [0.635, 7.673, 10.173], [4.457, 6.346, 7.493], [8.375, 1.077, 11.576], [3.593, 6.591, 11.42], [7.862, 9.688, 6.594], [9.864, 2.401, 6.337], [10.092, 5.163, 9.342], [4.021, 10.445, 8.534], [7.293, 3.114, 5.926], [2.915, 6.08, 5.4], [0.329, 3.758, 9.72], [3.371, 5.82, 8.556], [4.822, 3.277, 6.844], [7.117, 3.914, 8.954], [10.098, 10.357, 9.951], [1.555, 5.878, 6.29], [6.442, 6.046, 10.998], [3.652, 4.265, 8.973], [3.831, 10.454, 5.413], [1.917, 5.953, 7.871], [3.85, 1.557, 8.623], [6.113, 4.17, 6.372], [1.061, 5.106, 12.186], [6.241, 7.216, 9.866], [7.253, 6.472, 12.322], [8.484, 9.316, 12.846], [1.891, 1.73, 6.266], [5.171, 9.845, 7.552], [1.38, 4.115, 10.91], [8.015, 0.734, 7.082], [0.844, 2.901, 6.771], [7.362, 5.939, 13.881], [9.223, 9.119, 5.916], [2.683, 10.059, 7.698], [0.941, 3.118, 8.384], [0.679, 9.177, 9.593], [7.442, 8.224, 9.39], [2.395, 0.167, 6.211], [10.226, 5.975, 11.762], [4.676, 8.527, 14.307], [8.362, 2.306, 6.903], [1.987, 9.722, 10.378], [4.749, 7.971, 5.494], [0.517, 7.113, 6.033], [4.431, 6.442, 5.879], [8.698, 7.293, 9.792], [0.293, 8.938, 8.031], [9.882, 2.626, 10.414], [5.069, 9.499, 5.953], [9.734, 0.097, 17.106], [6.776, 2.201, 20.257], [1.034, 9.351, 16.853], [4.071, 9.259, 22.636], [5.189, 7.511, 22.925], [6.554, 0.508, 24.397], [2.727, 7.464, 20.042], [4.07, 5.764, 22.636], [5.186, 0.51, 22.922], [6.116, -0.003, 12.468], [0.392, 9.197, 18.851], [7.852, 9.253, 24.025], [4.071, 2.262, 22.634], [10.612, 7.451, 20.742], [9.322, 5.757, 22.636], [6.598, 2.254, 22.438], [8.996, 0.504, 24.447], [1.443, 3.556, 16.022], [9.397, 0.419, 19.154], [2.604, 9.258, 24.029], [6.595, 5.636, 20.31], [3.747, 4.012, 24.448], [10.14, 7.679, 16.87], [7.857, 3.983, 20.464], [8.996, 4.002, 24.446], [5.186, 4.012, 22.922], [9.001, 7.506, 24.453], [7.849, 2.253, 24.023], [9.36, 3.945, 19.063], [10.675, 4.103, 20.742], [5.171, 5.839, 18.878], [2.601, 2.26, 24.024], [4.291, 7.736, 18.701], [1.305, 4.01, 24.398], [9.323, 9.253, 22.636], [1.632, 9.237, 20.39], [5.378, 3.945, 20.697], [10.44, 7.505, 22.928], [10.436, 4.005, 22.923], [1.352, 9.249, 22.445], [7.852, 5.754, 24.025], [8.277, 2.151, 18.832], [6.602, 9.463, 20.331], [3.753, 7.512, 24.455], [4.379, 3.874, 18.677], [8.2, 6.035, 19.114], [10.08, 1.663, 14.82], [5.443, 0.561, 20.837], [6.6, 9.252, 22.441], [6.559, 7.506, 24.399], [9.609, 7.459, 18.82], [9.498, 3.904, 17.013], [6.555, 4.008, 24.397], [2.601, 5.76, 24.028], [10.736, 0.374, 20.782], [1.348, 2.254, 22.44], [5.736, 5.841, 14.362], [0.237, 2.21, 16.65], [6.599, 5.755, 22.44], [8.269, 8.96, 19.18], [1.349, 5.754, 22.443], [2.821, 10.6, 19.742], [2.868, 8.755, 17.576], [3.747, 0.511, 24.447], [9.321, 2.253, 22.633], [4.91, 7.235, 16.758], [1.31, 7.505, 24.404], [1.306, 0.51, 24.398], [7.937, 0.493, 20.597], [1.45, 5.75, 20.326], [4.485, 4.528, 16.642], [10.437, 0.504, 22.923], [5.394, 9.349, 18.691], [5.206, 10.128, 14.106], [8.837, 9.113, 15.05], [6.659, -0.309, 15.113], [1.735, 0.653, 14.06], [2.85, 4.456, 19.939], [4.428, 5.981, 15.638], [9.257, 2.874, 13.201], [1.788, 0.7, 16.544], [0.722, 9.284, 14.869], [7.932, 4.447, 13.948], [0.35, 5.702, 18.638], [3.988, 0.58, 17.634], [0.56, 4.373, 13.516], [0.278, 5.409, 15.799], [5.702, 7.564, 20.713], [3.045, 2.518, 18.227], [2.742, 6.205, 15.272], [4.093, 0.688, 15.061], [10.678, 2.189, 18.746], [5.6, 2.302, 18.603], [1.893, 2.218, 20.195], [2.427, 5.955, 12.345]]}, "notes_on_the_results": {"known_limit": "Where our DFT code holds a lanthanide's 4f shell in the core, it uses pslibrary's PAW files with an added f projector. That projector was set by agreement with VASP, so a repeat in VASP isn't wholly independent. "}, "run_times": ["melt and quench of 2 cells with the learned potential PET-MAD, 64 runs (167 atoms): 3,159 to 6,174 s each on 4 vCPUs (AMD EPYC).", "r²SCAN relaxation in our DFT code, 128 runs (167 atoms): 173 to 892 s each on 16 vCPUs (AMD EPYC, Intel Xeon).", "HSE06 single point in our DFT code, 4 runs (167 atoms): 528 to 905 s each on 16 vCPUs (AMD EPYC)."]}